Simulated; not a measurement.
{"reaction": "GaEt3 + H2S → GaEt2(SH) + C2H6", "what": "Exchange of Et in triethylgallium (TEGa) with H2S, in the gas", "ligands": {"Et": "ethyl", "SH": "sulfanyl"}, "about": "Each species is calculated as one uncharged molecule in vacuum, in its lowest form found, whatever its form in a real solid, liquid or vapour. Molecules are chosen to fill series, and some have never been made.", "series": ["Exchange of Et in MEt3 with H2S, in the gas", "Exchange of X in GaX3 with H2S, in the gas", "Exchange of Et in GaEt3 with a co-reactant, in the gas"], "method": {"program": "The DFT code, in Gaussian basis sets, with all electrons and scalar relativity (X2C).", "structures": "Shapes, conformers and spins were searched with the learned potential OrbMol-v2. The lowest few of each spin were then relaxed in PBE0-D3(BJ), which also gave the harmonic vibrations. That used x2c-TZVPPall on C and H, and the energies' basis on other atoms.", "energies": "Single points on those structures, each with a search for lower electronic states, in x2c-TZVPPall (quadruple zeta from K on) with added diffuse functions, and with no counterpoise correction. Open shells are unrestricted, and so is a singlet where that lowers it. Each species has the spin that is lowest in ωB97M-V, which is the main method. ωB97M(2) is a double hybrid.", "CCSD(T)": "On restricted Hartree–Fock orbitals, in x2c-TZVPPall, plus MP2's change on going to x2c-QZVPPall with added diffuse functions. Hf to Hg instead have cc-pwCVTZ-PP and cc-pwCVQZ-PP, with core potentials. The valence is correlated, with any shells just under it, and the rest is frozen. It isn't extrapolated to a complete basis.", "thermal_terms": "An ideal gas at 1 bar, of rigid rotors with PBE0-D3(BJ)'s unscaled harmonic vibrations. The entropy of modes under about 100 cm⁻¹ is damped by Grimme's formula. Only one conformer counts, so entropies and free energies of floppy molecules are rough. All the methods share these terms, and the spin–orbit shift.", "charges_and_bond_orders": "Intrinsic charges and spin populations come from the DFT code's own form of intrinsic atomic orbitals, and bond orders are Wiberg–Mayer indices in similar orbitals.", "spin_orbit_coupling": "Only degenerate radicals' first-order lowering is counted, from their PBE0 orbitals, or for a free atom from the DFT code's built-in PBE atom."}, "check_against_measurements": "This reaction counts as unchecked, as the check had too few cases like it. On 30 measured exchange enthalpies (nearly all the mean, per ligand, of replacing all of a centre's halides, methyls or hydrides with HF or water), ωB97M-V is off by a mean of 5 kJ/mol (11%), and passes the marks that were set beforehand.", "check_of_the_search": "Of 139 random reactions that were searched again, with 2.5 times the effort and other random starts, 0 of 263 species and 2 of 32 saddles came out over 4 kJ/mol lower. The largest fall in a barrier was 41 kJ/mol (13%). The reaction enthalpies moved by a mean of 0.1 kJ/mol (0.04%). That leaves out 1 whose repeat hadn't ended.", "products_less_reactants": {"enthalpy_at_298_K_kJ_per_mol": {"ωB97M-V": -121.8, "PBE0-D3(BJ)": -127.0, "r²SCAN-D4": -129.8, "ωB97M(2)": -124.8, "CCSD(T)": -122.7}, "agreement": "The 5 values agree on its sign. They span 8 kJ/mol, or 7% of ωB97M-V's.", "its_parts_kJ_per_mol": {"ωB97M-V electronic energy": -132.8, "spin–orbit shift": 0.0, "PBE0-D3(BJ) zero-point energy": 14.2, "heating to 298 K": -3.2}, "PBE0-D3(BJ)_entropy_at_298_K_J_per_mol_K": -4, "ωB97M-V_Gibbs_energy_at_1_bar_kJ_per_mol": {"298 K": -121, "500 K": -121, "700 K": -122}, "D3(BJ)_dispersion's_part_of_PBE0's_value_kJ_per_mol": 1.1}, "barrier": {"path": "One step, in the reactant's spin, in which one molecule of the co-reactant binds to the centre, and passes a hydrogen to the leaving ligand's donor atom. No other mechanism was searched, and one may be faster. Any complex of the two reactants isn't calculated here. Where a Lewis acid meets a base such as NH3 or H2O, the barrier from their complex can be higher by 100 kJ/mol or more.", "search": "It's the lowest found in 32 tries with the learned potential OrbMol-v2, refined in PBE0-D3(BJ). Only the potential's own saddle, which lies close by, was followed downhill to both sides.", "check_against_measurements": "This kind of step is unchecked, as the check had no such case. A check on 9 measured activation energies (of β-hydride elimination from alkyls of B, Al and Ga, and of the decay of SiH4, Si2H6 and GeH4) missed its marks, as only 5 gave a saddle in PBE0. With ωB97M-V added for such saddles, 9 of the same cases give one, and ωB97M-V is off by a mean of 10 kJ/mol (6.3%), and most on Si2H6, whose saddle lies under its products. Its changes between like molecules are 83% off, and too few are clear for a verdict.", "from_the_separate_reactants_to_the_saddle_without_tunnelling": {"enthalpy_at_298_K_kJ_per_mol": {"ωB97M-V": 43.8, "PBE0-D3(BJ)": 21.6, "r²SCAN-D4": 15.9, "ωB97M(2)": 43.6, "CCSD(T)": 41.6}, "agreement": "The 5 values agree on its sign. They span 28 kJ/mol, or 64% of ωB97M-V's.", "its_parts_kJ_per_mol": {"ωB97M-V electronic energy": 44.8, "spin–orbit shift": 0.0, "PBE0-D3(BJ) zero-point energy": 3.5, "heating to 298 K": -4.5}, "PBE0-D3(BJ)_entropy_at_298_K_J_per_mol_K": -153, "ωB97M-V_Gibbs_energy_at_1_bar_kJ_per_mol": {"298 K": 89, "500 K": 120, "700 K": 151}, "D3(BJ)_dispersion's_part_of_PBE0's_value_kJ_per_mol": -16.4}, "saddle_in_PBE0-D3(BJ)": {"imaginary_wavenumber_cm⁻¹": 1038, "breaking": [{"bond": "S–H", "length_Å": 1.589, "order": 0.52}, {"bond": "Ga–C", "length_Å": 2.155, "order": 0.5}], "forming": [{"bond": "C–H", "length_Å": 1.549, "order": 0.27}, {"bond": "Ga–S", "length_Å": 2.529, "order": 0.47}], "moving_hydrogen's_intrinsic_charge_e": 0.19, "centre's_intrinsic_charge_e": 0.78, "atoms_Å": "Ga 0.000 0.000 0.000; C 2.559 -1.389 -0.037; C 1.570 -0.685 -0.959; H 2.942 -0.717 0.735; H 2.093 -2.234 0.475; H 3.422 -1.777 -0.585; H 1.227 -1.365 -1.743; H 2.051 0.154 -1.471; C -1.526 1.497 2.044; C -0.116 1.117 1.613; H -1.524 2.130 2.935; H -2.128 0.617 2.282; H -2.055 2.043 1.260; H 0.404 0.589 2.418; H 0.475 2.018 1.418; C -1.515 -0.173 -2.765; C -1.568 0.487 -1.396; H -1.862 -1.209 -2.719; H -2.138 0.344 -3.499; H -0.496 -0.194 -3.156; H -2.598 0.634 -1.056; H -1.161 1.507 -1.448; S -1.393 -2.074 0.391; H -1.604 -0.782 -0.510; H -2.101 -1.525 1.389"}}, "rates": {"method": "Transition-state theory for this one path, with no tunnelling or recrossing, for a free precursor molecule in 100 Pa of the co-reactant. It's capped where the step or its reverse would outrun the collisions of hard spheres 5 Å across. Where the two bind by over about 90 kJ/mol, most of the precursor can be held as their complex, and reacts more slowly than this. It's the forward rate alone, in the high-pressure limit, so a small molecule at a reactor's pressure can be far slower, and a surface far faster. The rates aren't checked against measurements, and an error of 10 kJ/mol changes one 8-fold at 300 °C. The methods share their entropies, whose error can be tenfold too, and isn't in the spread.", "200 °C": {"log10_of_the_rate_per_s": {"ωB97M-V": -2.8, "PBE0-D3(BJ)": -0.4, "r²SCAN-D4": 0.2, "ωB97M(2)": -2.8, "CCSD(T)": -2.6}, "spread_across_methods_in_powers_of_ten": 3.1, "in_ωB97M-V": {"set_by": "the saddle", "ΔH_kJ_per_mol": 44, "log10_of_the_prefactor_of_exp(−ΔH/RT)_per_s": 2.1}}, "300 °C": {"log10_of_the_rate_per_s": {"ωB97M-V": -1.9, "PBE0-D3(BJ)": 0.1, "r²SCAN-D4": 0.6, "ωB97M(2)": -1.9, "CCSD(T)": -1.7}, "spread_across_methods_in_powers_of_ten": 2.5, "in_ωB97M-V": {"set_by": "the saddle", "ΔH_kJ_per_mol": 45, "log10_of_the_prefactor_of_exp(−ΔH/RT)_per_s": 2.2}}, "400 °C": {"log10_of_the_rate_per_s": {"ωB97M-V": -1.2, "PBE0-D3(BJ)": 0.5, "r²SCAN-D4": 0.9, "ωB97M(2)": -1.2, "CCSD(T)": -1.0}, "spread_across_methods_in_powers_of_ten": 2.2, "in_ωB97M-V": {"set_by": "the saddle", "ΔH_kJ_per_mol": 46, "log10_of_the_prefactor_of_exp(−ΔH/RT)_per_s": 2.3}}}, "species": [{"species": "GaEt3", "name": "triethylgallium (TEGa)", "formula": "C6H15Ga", "spin": "singlet", "starts_relaxed": {"by the learned potential": 32, "by DFT, until clearly higher": 3}, "in_PBE0-D3(BJ)": {"bonds_to_the_centre": [{"ligand": "Et", "count": 3, "distances_Å": {"Ga–C": 1.974}, "bond_order": 0.86, "relaxed_force_constant_N_per_m": 217, "ligand's_intrinsic_charge_e": -0.29}], "angles_degrees": {"C–Ga–C": [120]}, "centre's_charge_e": {"intrinsic": 0.88, "Bader": 1.28}, "dipole_moment_D": 0.02, "highest_filled_level_eV": -6.82, "orbital_gap_eV": 6.27, "zero_point_energy_kJ_per_mol": 507.6, "entropy_at_298_K_J_per_mol_K": 442, "strongest_harmonic_infrared_bands_[cm⁻¹,km/mol]": [[552, 59], [561, 51], [3028, 222], [3091, 105], [3107, 108]], "atoms_Å": "Ga 0.000 0.000 0.000; C 2.707 -1.187 0.289; C 1.537 -1.037 -0.676; H 3.120 -0.216 0.574; H 2.404 -1.682 1.215; H 3.526 -1.773 -0.138; H 1.160 -2.021 -0.981; H 1.864 -0.566 -1.610; C -1.190 1.542 2.240; C 0.019 0.703 1.844; H -1.132 1.892 3.275; H -2.121 0.979 2.142; H -1.291 2.427 1.607; H 0.126 -0.157 2.516; H 0.945 1.273 1.975; C -1.428 -0.180 -2.598; C -1.562 0.319 -1.164; H -1.241 -1.256 -2.635; H -2.328 0.012 -3.190; H -0.595 0.302 -3.115; H -2.427 -0.145 -0.675; H -1.778 1.393 -1.146"}}, {"species": "H2S", "name": "hydrogen sulfide", "formula": "H2S", "smiles": "S", "spin": "singlet"}, {"species": "GaEt2(SH)", "name": "diethyl(sulfanyl)gallium", "formula": "C4H11GaS", "spin": "singlet", "starts_relaxed": {"by the learned potential": 32, "by DFT, until clearly higher": 3}, "in_PBE0-D3(BJ)": {"bonds_to_the_centre": [{"ligand": "Et", "count": 2, "distances_Å": {"Ga–C": 1.962}, "bond_order": 0.88, "relaxed_force_constant_N_per_m": 228, "ligand's_intrinsic_charge_e": -0.26}, {"ligand": "SH", "count": 1, "distances_Å": {"Ga–S": 2.215}, "bond_order": 1.09, "relaxed_force_constant_N_per_m": 191, "ligand's_intrinsic_charge_e": -0.23}], "angles_degrees": {"C–Ga–C": [128], "C–Ga–S": [114, 118]}, "centre's_charge_e": {"intrinsic": 0.75, "Bader": 1.26}, "dipole_moment_D": 2.19, "highest_filled_level_eV": -7.27, "orbital_gap_eV": 6.67, "zero_point_energy_kJ_per_mol": 365.6, "entropy_at_298_K_J_per_mol_K": 416, "strongest_harmonic_infrared_bands_[cm⁻¹,km/mol]": [[531, 45], [1497, 29], [3037, 104], [3101, 61], [3115, 52]], "atoms_Å": "Ga 0.000 0.000 0.000; C -1.692 -0.644 2.321; C -1.279 -1.149 0.945; H -0.831 -0.538 2.984; H -2.398 -1.322 2.808; H -2.169 0.337 2.262; H -2.151 -1.273 0.294; H -0.827 -2.144 1.015; C 1.671 0.857 -2.295; C 0.698 -0.213 -1.824; H 1.216 1.850 -2.281; H 2.560 0.901 -1.661; H 2.013 0.673 -3.317; H 1.159 -1.206 -1.870; H -0.171 -0.268 -2.487; S 0.701 1.728 1.194; H 1.511 2.208 0.237"}}, {"species": "C2H6", "name": "ethane", "formula": "C2H6", "smiles": "CC", "spin": "singlet"}], "run_times": ["search over shapes, conformers and spins, with the learned potential OrbMol-v2, 4 runs (3 to 22 atoms): 12 to 132 s each on 4 vCPUs (AMD EPYC, Intel Xeon).", "PBE0-D3(BJ) relaxations and vibrations, in the DFT code, 2 runs (17 to 22 atoms): 119 to 173 s each on 8 vCPUs (AMD EPYC).", "single points in four functionals, with PBE0's charges and bond orders, in the DFT code, 3 runs (17 to 25 atoms): 74 to 165 s each on 8 vCPUs (AMD EPYC).", "PBE0-D3(BJ) relaxations and vibrations, in the DFT code, 2 runs (3 to 8 atoms): 8 to 12 s each on 4 vCPUs (AMD EPYC).", "single points in four functionals, with PBE0's charges and bond orders, in the DFT code, 2 runs (3 to 8 atoms): 10 to 19 s each on 4 vCPUs (AMD EPYC).", "CCSD(T) in a triple-zeta basis, and MP2 in a quadruple-zeta one, in the DFT code, 2 runs (22 to 25 atoms): 157 to 601 s each on 32 vCPUs (AMD EPYC).", "CCSD(T) in a triple-zeta basis, and MP2 in a quadruple-zeta one, in the DFT code, 2 runs (3 to 8 atoms): 7 to 8 s each on 4 vCPUs (AMD EPYC).", "CCSD(T) in a triple-zeta basis, and MP2 in a quadruple-zeta one, in the DFT code (17 atoms): 159 s on 16 vCPUs (AMD EPYC).", "search for the saddle point, with the learned potential OrbMol-v2 (25 atoms): 633 s on 4 vCPUs (AMD EPYC).", "PBE0-D3(BJ) saddle search and vibrations, in the DFT code (25 atoms): 179 s on 8 vCPUs (AMD EPYC)."]}